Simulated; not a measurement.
{"formula": "Mo3Te2Se4", "space_group": "P3m1", "property": "piezoelectric response", "method": {"name": "r²SCAN+rVV10, from the Berry phases and stresses of strained cells, the Born charges and the vibrations at Γ, at 0 K, with the response to a field in r²SCAN", "program": "dft", "known_error": "In our tests of r²SCAN on three crystals like wurtzite, d₃₃ was 2 to 20% from the measured one, and a soft crystal's coefficients, or those whose electrons' and atoms' parts largely cancel, can be much further off."}, "notes": ["The coefficients are the independent ones of one domain, in Voigt's notation, with x along a and y in the plane of a and b. e is for a held strain, and d for a free crystal. Both change sign in the inverted crystal.", "The values leave out spin–orbit coupling.", "The remaining notes are on the crystal's structure and ground state.", "Without spin–orbit coupling, a narrow gap in r²SCAN+rVV10 of a compound of Sb, Te, Hg or Tl can be too wide as well as too narrow."], "caution": "Some of these results are doubtful; see the notes after them.", "structure": {"cell": {"a": 3.378, "c": 20.849}, "sites": [["Mo", "1a", 0, 0, 0], ["Mo", "1a", 0, 0, 0.3601], ["Mo", "1b", "1/3", "2/3", 0.6709], ["Te", "1b", "1/3", "2/3", 0.0891], ["Te", "1b", "1/3", "2/3", 0.9109], ["Se", "1a", 0, 0, 0.5925], ["Se", "1a", 0, 0, 0.7493], ["Se", "1b", "1/3", "2/3", 0.2817], ["Se", "1b", "1/3", "2/3", 0.4384]], "relaxed_in": "r²SCAN+rVV10", "starting_structure": "a calculated one from the Alexandria database"}, "values": {"largest_longitudinal_e_C_per_m2": null, "largest_longitudinal_d_pC_per_N": null, "largest_shear_d_pC_per_N": null, "size_of_hydrostatic_d_pC_per_N": null, "largest_longitudinal_g_mV_m_per_N": null, "largest_thickness_coupling_k2_percent": null, "largest_shear_thickness_coupling_k2_percent": null, "largest_clamped_film_e31f_C_per_m2": null, "largest_harvesting_figure_GPa": null, "e_C_per_m2": null, "d_pC_per_N": null}, "ground_state": {"method": "r²SCAN+rVV10", "program": "dft", "energy_above_hull_meV_per_atom": 37, "magnetic_order": "none"}, "notes_on_the_results": {"notes": ["Those differ slightly, which adds to the error of any difference between the runs, and can by itself fail a check.", "No reliable coefficients were found. With the atoms free, the lowest eigenvalue of the elastic constants, which counts a shear's constant twice, is −299.5 GPa, and still −14.6 GPa with the vibrations and strains stiffened by their likely error, so in this method the structure is mechanically unstable. The lowest eigenvalue belongs to the strain ε₄, with x along a and y in the plane of a and b. What the strained cells gave in r²SCAN+rVV10 follows. Those numbers are for a cell that is held in this shape, and don't count as results. Elastic constants, with the atoms free and no field: C₁₁ = 161, C₁₂ = 38.2, C₁₃ = 8.9, C₃₃ = 41.4, C₄₄ = −150 and C₁₄ = −1.4 GPa. Piezoelectric stress coefficients, with x along a and y in the plane of a and b: e₁₅ = 0.05, e₂₂ = −0.23, e₃₁ = 0.00 and e₃₃ = 0.00 C/m².", "The lowest vibration at Γ, at 4 cm⁻¹, is too near zero to tell whether the crystal would distort."]}, "run_times": {"this_property": ["r²SCAN+rVV10 finite-difference Γ-point phonons with their ground state (9 atoms, 242 k-points): 2.9 min on 16 vCPUs (Intel Xeon).", "r²SCAN DFPT permittivity and Born charges with their ground state (9 atoms, 242 k-points, further k-points of its own for the field's response): 64 s on 16 vCPUs (Intel Xeon).", "r²SCAN+rVV10 single point with Berry-phase polarisation, 4 runs (9 atoms, 588 k-points): 14 to 50 s each on 16 vCPUs (Intel Xeon), summing to 2.4 min.", "r²SCAN+rVV10 single point with Berry-phase polarisation (9 atoms, 588 k-points): 3.2 min on 16 vCPUs (Intel Xeon).", "Together these used 2.5 vCPU-hours."]}}